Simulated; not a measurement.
{"formula": "HfNiP", "space_group": "Pnma", "property": "plasma frequency and Fermi velocity", "method": {"name": "r²SCAN", "program": "The DFT code and BoltzTraP2 26.3.1", "known_error": "In our tests on 28 metals, its plasma frequencies missed the measured ones by 13% in the median and were mostly too high, most of all in the magnets Fe and FeSn, at 1.7 and 2.6 times the measured."}, "notes": ["BoltzTraP2 interpolated the bands from 3960 irreducible k-points. The sums over the Fermi surface are at 300 K, without spin–orbit coupling. The plasma frequency is Drude's, unscreened. All electrons are taken to have one mean free path λ, which isn't calculated. Correlations that make electrons heavier are left out.", "The remaining notes are on the crystal's structure and ground state.", "A real form can lie above another if it is made at high pressure or temperature. DFT can also misrank two forms, as r²SCAN puts rutile above anatase, and hcp Co above bcc."], "values": {"plasma_frequency_eV": 2.74, "rms_fermi_velocity_1e5_m_per_s": 3.04, "resistivity_times_mean_free_path_1e-16_ohm_m2": 20.7, "lowest_plasma_frequency_eV": 2.3, "highest_plasma_frequency_eV": 3.19, "resistivity_times_mean_free_path_along_best_axis_1e-16_ohm_m2": 15.0, "resistivity_times_mean_free_path_along_worst_axis_1e-16_ohm_m2": 29.0}, "structure": {"cell": {"a": 6.281, "b": 3.686, "c": 7.098}, "sites": [["Hf", "4c", 0.0186, 0.25, 0.1834], ["Ni", "4c", 0.1561, 0.25, 0.568], ["P", "4c", 0.279, 0.25, 0.889]], "relaxed_in": "r²SCAN", "starting_structure": "a calculated one from the Materials Project"}, "ground_state": {"method": "r²SCAN", "program": "dft", "energy_above_hull_meV_per_atom": 47, "magnetic_order": "none"}, "notes_on_the_results": {"notes": ["The plasma frequency is 3.19 eV along a, 2.67 along c and 2.30 along b, with a root mean square of 2.74. On their own k-mesh, these sums have 0.43 states per eV and atom at the Fermi level.", "The resistivity times λ is 15.0 × 10⁻¹⁶ Ω m² along a, 22.8 along c and 29.0 along b, with a harmonic mean of 20.7.", "The remaining notes are on the crystal's structure and ground state.", "The crystal lies 47 meV per atom above another structure of this formula, one from Alexandria in space group P-6m2."]}, "run_times": {"this_property": ["r²SCAN single point with band energies, 11 runs (12 atoms, 280 k-points): from 11 s (bands at 90 k-points) to 55 s (bands at 1,456 k-points) on 16 vCPUs (AMD EPYC), summing to 4.8 min.", "BoltzTraP2, band interpolation and Boltzmann transport, 4 runs (12 atoms, 4 bands): from 4 s (90 irreducible k-points) to 17 s (1,456 irreducible k-points) on 4 vCPUs (AMD EPYC), summing to 31 s.", "BoltzTraP2, band interpolation and Boltzmann transport (12 atoms, 4 bands, 3,960 irreducible k-points): 45 s on 32 vCPUs (AMD EPYC).", "Together these used 1.7 vCPU-hours."]}}